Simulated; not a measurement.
{"formula": "ZrNb", "space_group": "Pmmn", "property": "electric field gradients and quadrupole couplings", "method": {"name": "r²SCAN", "program": "dft", "known_error": "In our tests on 74 crystals, 83 quadrupole couplings of various elements lay typically 10% from the measured ones, and within 25% four times in five, though small ones can be far off."}, "notes": ["The gradients are for atoms at rest. Vzz is the tensor's principal value of largest size. A coupling is the size of eQVzz/h, for the isotope's tabulated quadrupole moment Q (Stone, IAEA, INDC(NDS)-0833, 2021). A site's number counts its element's sites in the structure's order."], "caution": "Some of these results are doubtful; see the notes after them.", "structure": {"origin_choice": 2, "cell": {"a": 3.414, "b": 4.968, "c": 9.727}, "sites": [["Zr", "2a", 0.25, 0.25, 0.0332], ["Zr", "2b", 0.25, 0.75, 0.2576], ["Nb", "2a", 0.25, 0.25, 0.4944], ["Nb", "2b", 0.25, 0.75, 0.716]], "relaxed_in": "r²SCAN", "starting_structure": "a calculated one from the Open Quantum Materials Database"}, "values": {"sites": {"Zr1": {"Vzz_1e21_V_per_m2": 7.05, "asymmetry": 0.69, "isotope": "91Zr", "quadrupole_coupling_size_MHz": 30.0, "highest_NQR_line_MHz": 8.35}, "Zr2": {"Vzz_1e21_V_per_m2": -0.44, "asymmetry": 0.75, "isotope": "91Zr", "quadrupole_coupling_size_MHz": 1.87, "highest_NQR_line_MHz": 0.515}, "Nb1": {"Vzz_1e21_V_per_m2": 7.11, "asymmetry": 0.75, "Vzz_axis": "along c", "isotope": "93Nb", "quadrupole_coupling_size_MHz": 55.0, "highest_NQR_line_MHz": 8.73}, "Nb2": {"Vzz_1e21_V_per_m2": 3.58, "asymmetry": 0.54, "Vzz_axis": "along c", "isotope": "93Nb", "quadrupole_coupling_size_MHz": 27.7, "highest_NQR_line_MHz": 4.51}}}, "ground_state": {"method": "r²SCAN", "program": "dft", "energy_above_hull_meV_per_atom": 65, "magnetic_order": "none"}, "notes_on_the_results": {"notes": ["By Löwdin's projections, Nb1's d orbitals hold 4.37 electrons, and dxy + dx²−y² − (dxz + dyz)/2 − dz² is −0.14, with z along the axis of Vzz; Nb2's d orbitals hold 4.48 electrons, and dxy + dx²−y² − (dxz + dyz)/2 − dz² is −0.12, with z along the axis of Vzz. These counts move charge from anions to cations, so they compare only between sites with like neighbours, and to about 0.03 electron. A positive imbalance makes Vzz more positive, but uneven p orbitals, which aren't counted, often outweigh it.", "At Zr1 and Zr2, a coarser mesh of k-points may change the gradient by up to a quarter, or by 0.04 × 10²¹ V/m² where it is small.", "The remaining notes are on the crystal's structure and ground state.", "Another structure of this formula, one from Alexandria in space group P4/nmm, lies 10 meV per atom below the crystal."]}, "run_times": {"this_property": ["r²SCAN single point with electric field gradients, 2 runs (8 atoms): 7 s (1,120 k-points) and 12 s (2,448 k-points) on 16 vCPUs (AMD EPYC).", "r²SCAN single point (8 atoms, 560 k-points): 62 s on 4 vCPUs (Intel Xeon).", "Together these used 9.2 vCPU-minutes."]}}